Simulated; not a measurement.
{"formula": "Cs3SbO3", "space_group": "P2_13", "property": "surface energy and band edges", "of": {"face": "(1 1 1)", "terminations": ["3 Cs, with 3 Cs at 1.27 Å beneath it as cut", "Cs, with Cs at 1.25 Å beneath it as cut"]}, "method": {"name": "r²SCAN+rVV10 on a slab", "program": "dft"}, "notes": ["The cut isn't flat, but goes round some atoms.", "The cut breaks 10.5 Cs–O (2.86 to 3.22 Å) bonds per nm², for the two new faces together.", "The slab's two sides differ, so its energy and stress are their means, and any pair of numbers is in the order of the terminations.", "The slab is bare and stoichiometric. A learned potential (PET-OMat) chose its cut.", "The values leave out spin–orbit coupling.", "The remaining notes are on the crystal's structure and ground state.", "The gap in r²SCAN+rVV10 is typically 20 to 30% too narrow, by our tests."], "caution": "Some of these results are doubtful; see the notes after them.", "structure": {"cell": {"a": 9.078}, "sites": [["Cs", "4a", 0.02, 0.02, 0.02], ["Cs", "4a", 0.2736, 0.2736, 0.2736], ["Cs", "4a", 0.7779, 0.7779, 0.7779], ["Sb", "4a", 0.5046, 0.5046, 0.5046], ["O", "12b", 0.0057, 0.2062, 0.4595]], "relaxed_in": "r²SCAN+rVV10", "starting_structure": "a measured one from the Crystallography Open Database", "slab": {"atoms": 84, "thickness_A": 15.7, "surface_cell": {"a": 12.84, "b": 12.84, "gamma": 60.0}}}, "values": {"mean_surface_energy_J_per_m2": null, "ionisation_energy_eV": null, "electron_affinity_eV": null}, "ground_state": {"method": "r²SCAN+rVV10", "program": "dft", "energy_above_hull_meV_per_atom": 0, "magnetic_order": "none"}, "notes_on_the_results": {"notes": ["Those differ slightly, which adds to the error of any difference between the runs, and can by itself fail a check.", "As cut, the slab has an electric field inside, from a polar cut or from charge that passes between its sides, and it wasn't relaxed. Another termination of this face needn't have one. Such a field tilts a slab's levels, and makes its energy depend on its thickness. So its figures are unreliable, and none is given as a value.", "The remaining notes are on the crystal's structure and ground state.", "Learned potentials relaxed some other structures of this formula and put them higher, and DFT didn't calculate them, so one may still be lower."], "on_the_method": {"known_error": "None applies, since it gives no value."}}, "run_times": {"this_property": ["The learned potential PET-OMat, first guess at the structure, which DFT may not use (28 atoms): 12 s on 4 vCPUs (AMD EPYC).", "The learned potential PET-OMat, screening and relaxations of candidate slabs, 5 runs: from 2.0 min (at most 128 atoms, 1 face) to 6.5 min (at most 128 atoms, 8 faces) on 16 vCPUs, summing to 18 min.", "r²SCAN+rVV10 relaxation in a fixed cell, 8 runs (cell with vacuum): from 58 s (56 atoms, 4 k-points, 5 steps) to 6.1 min (140 atoms, 2 k-points, 6 steps) on 16 vCPUs (Intel Xeon), summing to 18 min.", "r²SCAN+rVV10 single point, 13 runs: from 17 s (56 atoms, 2 k-points, cell with vacuum) to 4.8 min (28 atoms, 325 k-points) on 16 vCPUs (Intel Xeon), summing to 21 min.", "r²SCAN+rVV10 single point, 4 runs (28 atoms): from 37 s (3×3×3 k-mesh) to 83 s (20 k-points) on 4 vCPUs (Intel Xeon), summing to 3.5 min.", "r²SCAN+rVV10 single point with band energies, 4 runs (cell with vacuum): from 4.5 min (84 atoms, 6 k-points, bands at 12 k-points) to 9.0 min (140 atoms, 3 k-points, bands at 10 k-points) on 16 vCPUs (Intel Xeon), summing to 25 min.", "r²SCAN+rVV10 single point with band energies, 2 runs (28 atoms, bands at 1 k-point): 26 s (2×2×2 k-mesh) and 37 s (3×3×3 k-mesh) on 4 vCPUs (Intel Xeon).", "HSE06 single point with band energies (28 atoms, 2×2×2 k-mesh, bands at 1 k-point): 38 s on 16 vCPUs (AMD EPYC).", "HSE06 single point, 3 runs (56 atoms, cell with vacuum): from 1.7 min (2 k-points) to 3.9 min (4 k-points) on 16 vCPUs (Intel Xeon), summing to 8.8 min.", "r²SCAN+rVV10 single point, 2 runs (84 atoms, cell with vacuum): 4.8 min (4 k-points) and 21 min (25 k-points) on 16 vCPUs (Intel Xeon).", "Together these used 32 vCPU-hours.", "These runs were for 5 cuts of its faces together."]}}